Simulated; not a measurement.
{"formula": "Ag2Al2Te3Se", "space_group": "C2", "property": "point defect", "of": {"defect": "Si on Al's site"}, "method": {"name": "r²SCAN+rVV10 supercell at one k-point, searched from several starting structures in PBEsol, corrected for its size, and set against HSE06's band edges", "program": "VASP 6.6.1, with our DFT code for the band edges and the permittivity, and pydefect 0.10.1 for the correction", "known_error": "Twenty donors' levels were 0.15 eV from measured ones on average, but the seven deeper than 0.1 eV were 0.4 off and the worst 1.4; formation energies were 0.5 eV off for Schottky and Frenkel pairs, nearly all in halides, and a like calculation of neutral oxygen vacancies was 0.8 eV off."}, "notes": ["Charges from +1 to −3 were calculated, in a supercell of 48 atoms whose images lie 11.6 Å apart. There, at one mean-value k-point, away from Γ, VASP relaxed 21 defect structures with PBEsol, and then, with r²SCAN+rVV10, the best at each charge that the defect held. A relaxation stops, often at its first step in the second functional, once it is predicted to gain under 4 meV more in the first or 8 meV in the second, and that gain is counted. One that runs out of steps may have up to 50 meV left. The size correction (after Kumagai and Oba) uses a static permittivity of 9.1 to 9.4 by axis.", "Only the nearest neighbours are listed, so longer bonds may be left out.", "The remaining notes are on the crystal's structure and ground state.", "r²SCAN+rVV10 puts Cu's and Ag's filled d levels too high, so such a compound's gap is typically 0.6 to 1.1 eV too narrow, and can close.", "With spin–orbit coupling a gap in r²SCAN+rVV10 is usually too narrow, so it needn't be nearer the real one than the gap without."], "caution": "Some of these results are doubtful; see the notes after them.", "values": {"host_band_gap_eV": 2.07, "stable_charges": [1, -1], "further_charges_may_be_stable": true, "transition_levels": [{"charges": "+1/-1", "above_valence_band_eV": 1.5, "below_conduction_band_eV": 0.57}], "formation_energy_with_fermi_level_at_valence_band_top_eV": {"+1": -0.22, "0": 1.32, "-1": 2.78, "-2": 5.35}, "formation_energy_with_fermi_level_in_mid_gap_eV": 0.81, "growth_for_these_energies": {"favours_the_defect": "most", "chemical_potentials_from_elements_at_0_K_eV": {"Si": 0.0, "Al": -1.23}, "in_equilibrium_with": ["the phases into which the crystal would decompose, in its place", "solid AgAlTe₂ from the Materials Project", "solid Ag₂Te from our own calculations", "solid Si₂Te₃ from our own calculations"]}, "capture_of_a_carrier": {"charge_before": -1, "captures": "hole", "zero_phonon_line_eV": 1.46, "relaxation_energy_eV": 0.67, "mean_phonon_energy_meV": null, "huang_rhys_factor": null, "classical_barrier_to_nonradiative_capture_eV": null, "emission_peak_if_radiative_eV": 0.8, "emission_width_at_300_K_eV": 0.44}}, "structure": {"cell": {"a": 13.175, "b": 6.289, "c": 6.218, "beta": 117.11}, "sites": [["Ag", "4c", 0.1188, 0, 0.8582], ["Al", "4c", 0.1205, 0.4774, 0.3822], ["Te", "2a", 0, 0.7102, 0], ["Te", "4c", 0.25, 0.7346, 0.7307], ["Se", "2b", 0, 0.27, 0.5]], "relaxed_in": "r²SCAN+rVV10", "starting_structure": "a calculated one from the Open Quantum Materials Database"}, "ground_state": {"method": "r²SCAN+rVV10", "program": "our DFT code", "energy_above_hull_meV_per_atom": 15, "magnetic_order": "none"}, "notes_on_the_results": {"notes": ["Aligned by the mean electrostatic potential, HSE06's valence-band top lies 0.33 eV below r²SCAN+rVV10's, and its conduction-band bottom 0.13 eV above r²SCAN+rVV10's, whose gap is 1.61 eV with the supercell's settings. These values leave out spin–orbit coupling, which narrows the ground state's gap by 0.13 eV. Unless it is said below, a deep level stays put while those edges move, so its depth changes by that edge's shift.", "The level (+1/−1) takes more than one electron at once, but there the charge 0 lies 0.04 eV higher, so near that a negative U isn't shown.", "At a charge of +1, it has 1 Se at 2.33 Å and 3 Te at 2.55 Å, where Al had 1 Se at 2.41 Å and 3 Te at 2.62 Å. At a charge of −1, it has 1 Se at 2.50 Å, 2 Te at 2.69 Å and 2 Ag at 2.75 to 3.04 Å, where Al had 1 Se at 2.41 Å and 3 Te at 2.62 Å (of which 1 Te is now 4.05 Å away), and lies 1.7 Å off the site.", "These energies put the crystal 16 meV per atom above its competing phases of other formulas, which is within the functional's error, so it is taken as level with them, which narrows the chemical potentials' range or fixes them.", "At a charge of −1 the defect can capture a hole from the valence-band top, which frees 1.46 eV. The atoms then rearrange, by 11.8 amu^½ Å in mass-weighted distance, and give 0.67 eV to phonons, so the emission peaks at 0.80 eV. Of that relaxation, 0.04 eV is the correction for the cell's size, mostly for the ions' polarisation beyond it. The motion and its forces are only those within the cell. An atom moves by 1.5 Å or more, so that distance is too long if a like site lies nearer. By the forces that set off that motion, the phonons' mean energy is 12 meV, and so the Huang–Rhys factor is 57. That makes the band 0.21 eV wide at half its height in the cold, and 0.44 eV at 300 K. The two states' parabolas cross 0.24 eV up, which is the classical barrier to capture without light. Any error in HSE06's gap passes into these energies. This capture is at the level (0/−1), 1.46 eV above the valence-band top and 0.60 eV below the conduction-band bottom. That isn't among the levels above, since the state at a charge of 0 misses being stable by 0.04 eV where it comes nearest. In that state, with one unpaired electron and 69% of the atoms' spin on one Si, one Se and two Te, it has 1 Se at 2.48 Å and 3 Te at 2.65 Å, where Al had 1 Se at 2.41 Å and 3 Te at 2.62 Å. One pair of parabolas doesn't describe so long a move, so the phonons' energy, the Huang–Rhys factor and the barrier can't be trusted. In our tests in GaN, this method's emission peaks were 0.15 to 0.9 eV too low.", "At a charge of −3 at least one starting structure didn't settle, or rearranged the whole cell, and is left out.", "These further numbers aren't settled. At a charge of 0 the search for a trapped electron found one that is bound by 0.66 eV, but only 22% of it lies on its leading atom. The distortion that traps the electron costs 0.37 eV, so that its light would peak at 1.03 eV.", "With the Fermi level at the valence-band top, the formation energy is 8.03 eV at a charge of −3. By these runs that charge is never stable, and in a larger cell the defect may not keep it.", "With the Fermi level less than 0.22 eV above the valence-band top its energy is below zero, so it would form until it had pushed the Fermi level back."]}, "run_times": {"this_property": ["Our DFT code, r²SCAN single point, 2 runs (8 atoms): 12 s (48 k-points) and 15 s (180 k-points) on 4 vCPUs (AMD EPYC).", "Our DFT code, r²SCAN single point with band energies, 3 runs (8 atoms): from 7 s (48 k-points, bands at 5 k-points) to 23 s (75 k-points, bands at 4 k-points) on 4 vCPUs, summing to 46 s.", "Our DFT code, HSE06 single point with band energies (8 atoms, 50 k-points, bands at 3 k-points): 1.7 min on 16 vCPUs (AMD EPYC).", "Our DFT code, r²SCAN DFPT Γ-point phonons, permittivity and Born charges with their ground state (8 atoms, 72 k-points, 6×6×6 k-mesh for the density and further k-points of its own for the field's response): 6 s on one H100 GPU.", "pydefect, finite-size charge corrections, 31 runs: 2 to 3 s each on 4 vCPUs, summing to 76 s.", "Its runs, timed or not, include those on the perfect crystal, and any on an element, but not those behind its hull of competing phases."]}}